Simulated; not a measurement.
{"series": "Ions by the loss of Br from GeMe₄₋ₙBrₙ, in the gas", "what_changes": "the number of Me ligands that Br replaces, n", "about": "These values are gathered from the members' own records, and the series may have further members that aren't given here. A pair of members is compared in the methods that have both. The methods disagree on it if two put it in opposite orders, each by more than any stated margin, and it's otherwise too close to tell if one is within that margin. Signs are counted likewise. A percentage is null where the mean size is within the margin. Agreement between methods doesn't show that they're right.", "quantities": [{"quantity": "the threshold at 0 K of dissociative attachment, with the electron on what is lost, in eV", "methods_and_checks": ["A threshold is the least energy that an electron has to bring for the parts at rest, with no barrier or resonance calculated, and a negative one means that the step gives out energy. Single points in PySCF, in a triple-zeta basis with diffuse functions (quadruple zeta for CCSD(T)), on ωB97X-D3(BJ) structures, with a shared spin–orbit shift and, unless the value is vertical, zero-point energy. A member may never have been made. Each ion has the lowest form that any start reached. Other isomers weren't searched for, and may lie lower. Thresholds of attachment aren't checked against measurements."], "members": [{"member": "e⁻ + GeMe3Br → GeMe3 + Br⁻", "ωB97M-V": 0.59, "PBE0-D3(BJ)": 0.61, "r²SCAN-D4": 0.53, "B2GP-PLYP-D3(BJ)": 0.66, "CCSD(T)": 0.62}, {"member": "e⁻ + GeMe2Br2 → GeMe2Br + Br⁻", "ωB97M-V": 0.33, "PBE0-D3(BJ)": 0.35, "r²SCAN-D4": 0.27, "B2GP-PLYP-D3(BJ)": 0.41, "CCSD(T)": 0.38}, {"member": "e⁻ + GeMeBr3 → GeMeBr2 + Br⁻", "ωB97M-V": 0.03, "PBE0-D3(BJ)": 0.06, "r²SCAN-D4": -0.03, "B2GP-PLYP-D3(BJ)": 0.12, "CCSD(T)": 0.11}, {"member": "e⁻ + GeBr4 → GeBr3 + Br⁻", "ωB97M-V": -0.26, "PBE0-D3(BJ)": -0.24, "r²SCAN-D4": -0.34, "B2GP-PLYP-D3(BJ)": -0.17, "CCSD(T)": -0.17}], "agreement": {"margin": 0.05, "all methods": {"on_each_member's_sign": {"agree": 3, "disagree": 0, "too_close_to_tell": 1}, "on_each_pair's_order": {"agree": 6, "disagree": 0}}, "PBE0-D3(BJ) against ωB97M-V": {"on_each_member's_sign": {"agree": 3, "disagree": 0, "too_close_to_tell": 1}, "on_each_pair's_order": {"agree": 6, "disagree": 0}, "mean_difference": 0.0225, "mean_absolute_difference_as_percent_of_the_mean_size": 7.4, "mean_absolute_difference_in_changes_between_members_as_percent_of_their_mean_size": 1.1}, "r²SCAN-D4 against ωB97M-V": {"on_each_member's_sign": {"agree": 3, "disagree": 0, "too_close_to_tell": 1}, "on_each_pair's_order": {"agree": 6, "disagree": 0}, "mean_difference": -0.065, "mean_absolute_difference_as_percent_of_the_mean_size": 21.5, "mean_absolute_difference_in_changes_between_members_as_percent_of_their_mean_size": 2.1}, "B2GP-PLYP-D3(BJ) against ωB97M-V": {"on_each_member's_sign": {"agree": 3, "disagree": 0, "too_close_to_tell": 1}, "on_each_pair's_order": {"agree": 6, "disagree": 0}, "mean_difference": 0.0825, "mean_absolute_difference_as_percent_of_the_mean_size": 27.3, "mean_absolute_difference_in_changes_between_members_as_percent_of_their_mean_size": 2.5}, "CCSD(T) against ωB97M-V": {"on_each_member's_sign": {"agree": 3, "disagree": 0, "too_close_to_tell": 1}, "on_each_pair's_order": {"agree": 6, "disagree": 0}, "mean_difference": 0.0625, "mean_absolute_difference_as_percent_of_the_mean_size": 20.7, "mean_absolute_difference_in_changes_between_members_as_percent_of_their_mean_size": 7.4}}}, {"quantity": "the threshold at 0 K of dissociative ionisation, in eV", "methods_and_checks": ["A threshold is the least energy that an electron has to bring for the parts at rest, with no barrier or resonance calculated, and a negative one means that the step gives out energy. Single points in PySCF, in a triple-zeta basis with diffuse functions (quadruple zeta for CCSD(T)), on ωB97X-D3(BJ) structures, with a shared spin–orbit shift and, unless the value is vertical, zero-point energy. A member may never have been made. Each ion has the lowest form that any start reached. Other isomers weren't searched for, and may lie lower. The check that follows covers only the members that are marked as within it. On 16 measured thresholds of dissociative ionisation (of halomethanes, three hydrides and three carbonyls), ωB97M-V is off by a mean of 0.25 eV (2.1%), which passes the limit of 3% that was set beforehand, as do its trends."], "members": [{"member": "e⁻ + GeMe3Br → GeMe3⁺ + Br + 2 e⁻", "ωB97M-V": 10.05, "PBE0-D3(BJ)": 10.13, "r²SCAN-D4": 10.22, "B2GP-PLYP-D3(BJ)": 10.14, "CCSD(T)": 10.21}, {"member": "e⁻ + GeMe2Br2 → GeMe2Br⁺ + Br + 2 e⁻", "ωB97M-V": 10.4, "PBE0-D3(BJ)": 10.47, "r²SCAN-D4": 10.54, "B2GP-PLYP-D3(BJ)": 10.47, "CCSD(T)": 10.52}, {"member": "e⁻ + GeMeBr3 → GeMeBr2⁺ + Br + 2 e⁻", "ωB97M-V": 10.74, "PBE0-D3(BJ)": 10.81, "r²SCAN-D4": 10.85, "B2GP-PLYP-D3(BJ)": 10.79, "CCSD(T)": 10.82}, {"member": "e⁻ + GeBr4 → GeBr3⁺ + Br + 2 e⁻", "ωB97M-V": 11.1, "PBE0-D3(BJ)": 11.16, "r²SCAN-D4": 11.19, "B2GP-PLYP-D3(BJ)": 11.13, "CCSD(T)": 11.15}], "agreement": {"margin": 0.05, "all methods": {"on_each_member's_sign": {"agree": 4, "disagree": 0}, "on_each_pair's_order": {"agree": 6, "disagree": 0}}, "PBE0-D3(BJ) against ωB97M-V": {"on_each_member's_sign": {"agree": 4, "disagree": 0}, "on_each_pair's_order": {"agree": 6, "disagree": 0}, "mean_difference": 0.07, "mean_absolute_difference_as_percent_of_the_mean_size": 0.7, "mean_absolute_difference_in_changes_between_members_as_percent_of_their_mean_size": 1.7}, "r²SCAN-D4 against ωB97M-V": {"on_each_member's_sign": {"agree": 4, "disagree": 0}, "on_each_pair's_order": {"agree": 6, "disagree": 0}, "mean_difference": 0.127, "mean_absolute_difference_as_percent_of_the_mean_size": 1.2, "mean_absolute_difference_in_changes_between_members_as_percent_of_their_mean_size": 7.7}, "B2GP-PLYP-D3(BJ) against ωB97M-V": {"on_each_member's_sign": {"agree": 4, "disagree": 0}, "on_each_pair's_order": {"agree": 6, "disagree": 0}, "mean_difference": 0.06, "mean_absolute_difference_as_percent_of_the_mean_size": 0.6, "mean_absolute_difference_in_changes_between_members_as_percent_of_their_mean_size": 5.7}, "CCSD(T) against ωB97M-V": {"on_each_member's_sign": {"agree": 4, "disagree": 0}, "on_each_pair's_order": {"agree": 6, "disagree": 0}, "mean_difference": 0.103, "mean_absolute_difference_as_percent_of_the_mean_size": 1.0, "mean_absolute_difference_in_changes_between_members_as_percent_of_their_mean_size": 10.6}}}, {"quantity": "the threshold at 0 K of dissociative attachment, with the electron on what remains, in eV", "methods_and_checks": ["A threshold is the least energy that an electron has to bring for the parts at rest, with no barrier or resonance calculated, and a negative one means that the step gives out energy. Single points in PySCF, in a triple-zeta basis with diffuse functions (quadruple zeta for CCSD(T)), on ωB97X-D3(BJ) structures, with a shared spin–orbit shift and, unless the value is vertical, zero-point energy. A member may never have been made. Each ion has the lowest form that any start reached. Other isomers weren't searched for, and may lie lower. Thresholds of attachment aren't checked against measurements."], "members": [{"member": "e⁻ + GeMe3Br → GeMe3⁻ + Br", "ωB97M-V": 2.6, "PBE0-D3(BJ)": 2.77, "r²SCAN-D4": 2.73, "B2GP-PLYP-D3(BJ)": 2.73, "CCSD(T)": 2.62}, {"member": "e⁻ + GeMe2Br2 → GeMe2Br⁻ + Br", "ωB97M-V": 1.42, "PBE0-D3(BJ)": 1.62, "r²SCAN-D4": 1.6, "B2GP-PLYP-D3(BJ)": 1.58, "CCSD(T)": 1.47}, {"member": "e⁻ + GeMeBr3 → GeMeBr2⁻ + Br", "ωB97M-V": 0.25, "PBE0-D3(BJ)": 0.45, "r²SCAN-D4": 0.45, "B2GP-PLYP-D3(BJ)": 0.42, "CCSD(T)": 0.34}, {"member": "e⁻ + GeBr4 → GeBr3⁻ + Br", "ωB97M-V": -0.89, "PBE0-D3(BJ)": -0.71, "r²SCAN-D4": -0.72, "B2GP-PLYP-D3(BJ)": -0.73, "CCSD(T)": -0.78}], "agreement": {"margin": 0.05, "all methods": {"on_each_member's_sign": {"agree": 4, "disagree": 0}, "on_each_pair's_order": {"agree": 6, "disagree": 0}}, "PBE0-D3(BJ) against ωB97M-V": {"on_each_member's_sign": {"agree": 4, "disagree": 0}, "on_each_pair's_order": {"agree": 6, "disagree": 0}, "mean_difference": 0.188, "mean_absolute_difference_as_percent_of_the_mean_size": 14.5, "mean_absolute_difference_in_changes_between_members_as_percent_of_their_mean_size": 0.9}, "r²SCAN-D4 against ωB97M-V": {"on_each_member's_sign": {"agree": 4, "disagree": 0}, "on_each_pair's_order": {"agree": 6, "disagree": 0}, "mean_difference": 0.17, "mean_absolute_difference_as_percent_of_the_mean_size": 13.2, "mean_absolute_difference_in_changes_between_members_as_percent_of_their_mean_size": 1.9}, "B2GP-PLYP-D3(BJ) against ωB97M-V": {"on_each_member's_sign": {"agree": 4, "disagree": 0}, "on_each_pair's_order": {"agree": 6, "disagree": 0}, "mean_difference": 0.155, "mean_absolute_difference_as_percent_of_the_mean_size": 12.0, "mean_absolute_difference_in_changes_between_members_as_percent_of_their_mean_size": 1.0}, "CCSD(T) against ωB97M-V": {"on_each_member's_sign": {"agree": 4, "disagree": 0}, "on_each_pair's_order": {"agree": 6, "disagree": 0}, "mean_difference": 0.0675, "mean_absolute_difference_as_percent_of_the_mean_size": 5.2, "mean_absolute_difference_in_changes_between_members_as_percent_of_their_mean_size": 2.7}}}]}